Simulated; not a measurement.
{"formula": "NbAgZn6", "space_group": "P4/mmm", "property": "relaxed structure and formation energy", "method": {"name": "r²SCAN", "program": "dft", "known_error": "On alloys and other crystals with few anions or none in our tests, it missed measured formation enthalpies by 0.05 eV per atom and volumes by 1.5% on average. Its competing phases and elements may have used any of our builds. Put on one zero, their energies agreed within 0.13 meV per atom in nine of ten, but about one magnetic run in fifty ended in another state."}, "notes": ["A learned potential took the relaxation's first steps, and DFT finished it. No distortion of lower symmetry was looked for, except any that an order of spins or orbitals brings, so the crystal may be unstable against one.", "The hull is built from a list of measured and predicted phases of these elements, in the same method. Most of those were relaxed by a learned potential and then loosely by DFT, which in a few left the potential's cell as it was.", "In our tests the cohesive energies of 22 transition metals missed by 0.4 eV per atom on average, and a compound carries its elements' errors in proportion.", "The states at the Fermi level are averaged over about 0.1 eV.", "A label such as Zn1 counts that element's sites, in the structure's order.", "The formation energy is relative to bcc Nb, fcc Ag and hcp Zn.", "Our list of phases has no other structure of this formula, so none was compared."], "structure": {"cell": {"a": 4.069, "c": 7.189}, "sites": [["Nb", "1a", 0, 0, 0], ["Ag", "1b", 0, 0, 0.5], ["Zn", "1c", 0.5, 0.5, 0], ["Zn", "1d", 0.5, 0.5, 0.5], ["Zn", "4i", 0, 0.5, 0.2526]], "relaxed_in": "r²SCAN", "before_relaxation": {"source": "a calculated one from the Alexandria database", "space_group": "P4/mmm", "cell": {"a": 4.124, "c": 7.287}, "sites": [["Nb", "1a", 0, 0, 0], ["Ag", "1b", 0, 0, 0.5], ["Zn", "1c", 0.5, 0.5, 0], ["Zn", "1d", 0.5, 0.5, 0.5], ["Zn", "4i", 0, 0.5, 0.2504]]}}, "values": {"formation_energy_eV_per_atom": -0.056, "energy_above_hull_meV_per_atom": 65, "cohesive_energy_eV_per_atom": 2.32, "band_gap_eV": 0.0, "states_at_fermi_level_per_eV_per_atom": 0.4, "unenhanced_sommerfeld_coefficient_mJ_per_K2_per_mol_of_atoms": 0.95, "density_g_per_cm3": 8.27, "volume_Å3_per_atom": 14.88, "magnetic_order": "none", "dimensions_of_bonding": 3, "is_polar": false, "nearest_neighbours_Å": {"Ag–Zn": 2.7, "Zn–Zn": 2.7, "Nb–Zn": 2.73}, "neighbours": {"Nb": "12 Zn (8 at 2.73 and 4 at 2.88 Å) [cuboctahedron]", "Ag": "12 Zn (8 at 2.70 and 4 at 2.88 Å) [cuboctahedron]", "Zn1": "8 Zn at 2.73 Å and 4 Nb at 2.88 Å [cuboctahedron]", "Zn2": "8 Zn at 2.70 Å and 4 Ag at 2.88 Å [cuboctahedron]", "Zn3": "2 Ag at 2.70 Å, 8 Zn (2 at 2.70, 2 at 2.73 and 4 at 2.88 Å) and 2 Nb at 2.73 Å [cuboctahedron]"}, "shortest_distances_of_other_pairs_Å": {"Nb–Ag": 3.59}, "lowest_mixture_of_other_formulas": [{"formula": "NbZn3", "space_group": "Pm-3m", "share_of_atoms": 0.5, "formation_energy_eV_per_atom": -0.203, "structure_is_from": "the Materials Project"}, {"formula": "AgZn2", "space_group": "Fd-3m", "share_of_atoms": 0.25, "formation_energy_eV_per_atom": -0.048, "structure_is_by_analogy": true}, {"formula": "AgZn5", "space_group": "P-62m", "share_of_atoms": 0.25, "formation_energy_eV_per_atom": -0.032, "structure_is_from": "OQMD"}], "energy_above_that_mixture_meV_per_atom": 65}, "notes_on_the_results": {"notes": ["No lower state came from starting with parallel or opposed spins."]}, "run_times": {"relaxation_and_ground_state": ["The learned potential PET-MAD, first guess at the structure, which DFT may not use (8 atoms): 9 s on 4 vCPUs (Intel Xeon).", "r²SCAN single point, 10 runs: from 4 s (8 atoms, 294 k-points, light settings) to 22 s (16 atoms, 144 k-points, spin-polarised, light settings) on 4 vCPUs, summing to 1.8 min.", "r²SCAN single point (16 atoms, 144 k-points, spin-polarised, light settings): 8 s on 16 vCPUs (AMD EPYC).", "r²SCAN relaxation (8 atoms, 300 k-points, 6 steps): 14 s on 4 vCPUs (Intel Xeon).", "r²SCAN single point with band energies (8 atoms, 384 k-points, bands at 175 k-points): 13 s on 4 vCPUs (Intel Xeon).", "Together these used 12 vCPU-minutes."]}}